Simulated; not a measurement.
{"formula": "VFe", "space_group": "Pm-3m", "property": "phonon-limited electrical resistivity", "method": {"name": "An attempt at harmonic phonons and their coupling to each spin's electrons by linear response in PBEsol, without spin–orbit coupling, and then at the Boltzmann equation with the spins held as they came out, whose result our own script scales to the converged plasma energies", "program": "dft"}, "notes": ["Magnons and disorder of the spins are left out. They add to the resistivity and mix the two spins' currents, the more so the nearer the ordering temperature is, which isn't calculated here.", "These numbers are for spins that are held in order, which can itself make directions differ. If the real crystal orders only below 300 K, or not at all, then at 300 K its current isn't polarised, and any disordered moments may scatter more than the phonons do.", "It's in PBEsol since we don't run r²SCAN's linear response on magnets.", "The remaining notes are on the crystal's structure and ground state.", "r²SCAN puts the magnetic metals Cr, Fe and Co too low in energy beside many of their compounds, so one that has been made can seem unstable, most of all where that element is among its competing phases.", "r²SCAN can give a metal moments that are too large, or that the real one lacks, and can choose the wrong order."], "caution": "Some of these results are doubtful; see the notes after them.", "values": {"resistivity_300K_microohm_cm": null}, "structure": {"cell": {"a": 2.935}, "sites": [["V", "1a", 0, 0, 0], ["Fe", "1b", 0.5, 0.5, 0.5]], "relaxed_in": "r²SCAN", "starting_structure": "a measured one from the Crystallography Open Database"}, "ground_state": {"method": "r²SCAN", "program": "dft", "energy_above_hull_meV_per_atom": 55, "magnetic_order": "ferrimagnetic"}, "notes_on_the_results": {"notes": ["No value is given. PBEsol loses or turns 68% of its moments, so the response would be of another state than the ground state's. Either state may be the real one.", "The run's numbers follow all the same. They may be far off.", "The DFT code relaxed the crystal again in PBEsol, starting from the ground state's magnetic order, where its volume is 9.5% smaller. The moments within its atoms' spheres are 72% below the ground state's, and its net moment is 0.77 μB per formula unit, against the ground state's 0.81. Linear response gave its harmonic phonons and their coupling to each spin's electrons, on a mesh that stands for a supercell 12 Å wide.", "With the spins held as they came out, the Boltzmann equation gives a perfect crystal 36.8 μΩ cm from phonons at 300 K. The mean free path, weighted by the current, is 4.21 nm.", "Carriers, in PBEsol: those of the majority spin have a plasma energy of 4.60 eV and 1.20 states per eV per atom, with λ = 2.53 and λ_tr = 2.34. Those of the minority have a plasma energy of 3.18 eV and 0.23 states per eV per atom, with λ = 0.49 and λ_tr = 0.52. λ_tr counts each collision by how much it turns the current.", "By Ziman's formula, each spin's conductivity goes as its plasma energy squared over λ_tr. If only phonons scatter, and no collision flips a spin, the current's spin polarisation is then −37%.", "By Drude's formula, the resistivity is scaled from the plasma energies on the Fermi surface's mesh to the converged ones. On half as many points along each axis of that mesh, it differs by 1%. For any spin that carries much of the current, the full mesh's density of states is within 3% of the converged one. The phonons' own mesh wasn't refined. At q = (0.5, 0, 0) and q = (0.5, 0.5, 0) in the reciprocal axes of the cell that is given, where a distortion would double the primitive cell, the phonons are merely interpolated, so an instability there could be missed.", "The remaining notes are on the crystal's structure and ground state.", "Learned potentials relaxed some other structures of this formula and put them higher, and DFT didn't calculate them, so one may still be lower."], "on_the_method": {"known_error": "It leaves out magnons and disorder of the spins, and in our tests it gave 0.24 to 0.79 times the measured resistivities of seven magnets that are ordered at 300 K, and Fe's current a polarisation of 21%, against 77% measured in a film (arXiv:2412.20531). Those runs had passed the checks that this one failed."}}, "run_times": {"this_property": ["PBEsol single point (2 atoms, 500 k-points, spin-polarised): 5 s on 4 vCPUs (Intel Xeon Platinum 8259CL).", "PBEsol relaxation, 2 runs (2 atoms, spin-polarised): 9 s (9,826 k-points, 2 steps) and 12 s (3,456 k-points, 7 steps) on 4 vCPUs (AMD EPYC).", "PBEsol DFPT electron–phonon coupling with its ground state and Boltzmann resistivity (2 atoms, 1,458 k-points, 54-point q-mesh, 27,648-point fine k- and q-mesh, spin-polarised): 4.3 min on 16 vCPUs (Intel Xeon).", "Together these used 71 vCPU-minutes."]}}